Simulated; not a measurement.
{"formula": "Na2InCrF8", "space_group": "Cmmm", "property": "band gap", "method": {"name": "HSE06, without phonons or spin–orbit coupling", "program": "dft", "known_error": "In our tests on 44 magnetic insulators of 3d metals, HSE06 missed the measured gap, mostly an edge of absorption, by 0.7 eV on average, and was usually too wide."}, "notes": ["The least direct gap is taken within one spin.", "HSE06's band edges were sought on its k-mesh, at points where the ground state's bands lie at or near their edges, and where its own levels pointed to a narrower gap. So a place that symmetry doesn't fix is usually taken from those bands, and is only rough.", "Excitations within a partly filled d shell can absorb light far below this gap.", "HSE06 with spin–orbit coupling isn't set up here for magnets.", "Spin–orbit coupling, which is left out, may change this gap.", "Coordinates of k are in the reciprocal axes of the conventional cell.", "The remaining notes are on the crystal's structure and ground state.", "r²SCAN+U can choose the wrong magnetic order, or give one to a crystal that really has none."], "caution": "The crystal's structure or ground state is in some doubt; see the notes after the results.", "structure": {"cell": {"a": 6.939, "b": 7.164, "c": 6.45}, "sites": [["Na", "4k", 0, 0, 0.2608], ["In", "2b", 0.5, 0, 0], ["Cr", "2c", 0.5, 0, 0.5], ["F", "4g", 0.2107, 0, 0], ["F", "4h", 0.2301, 0, 0.5], ["F", "8n", 0, 0.3228, 0.2691]], "relaxed_in": "r²SCAN+U (U = 1 eV on Cr)", "starting_structure": "a calculated one from the Alexandria database"}, "values": {"band_gap_eV": 5.24, "gap_type": "between opposite spins", "valence_top_at": "zone-boundary point k = (0, 1, 0)", "conduction_bottom_at": "Γ", "least_direct_gap_eV": 5.34, "least_direct_gap_at": "near k = (0, 0.55, 0.5)", "band_gap_with_spin_orbit_eV": null, "sizes_of_the_largest_moments_within_atomic_spheres_μB": {"Cr": 2.4}}, "ground_state": {"method": "r²SCAN+U", "program": "dft", "energy_above_hull_meV_per_atom": 27, "band_gap_eV": 3.51, "magnetic_order": "ferromagnetic", "kind_of_order_is_decided_in_this_method": false}, "notes_on_the_results": {"notes": ["The valence top is in the majority spin, and the conduction bottom in the other.", "The remaining notes are on the crystal's structure and ground state.", "The magnetic order is undecided, since the lowest states are too close to rank with confidence.", "The gap depends on the order: in r²SCAN+U and on the same k-points, another state, with opposed spins and no net moment, has a gap that is 0.10 eV wider."]}, "run_times": {"this_property": ["HSE06 single point with band energies (12 atoms, 32 k-points, bands at 2 k-points, spin-polarised): 29 s on 16 vCPUs (Intel Xeon)."]}}